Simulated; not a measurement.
{"formula": "Rb5Li6B11O22", "space_group": "C2", "property": "effective masses", "method": {"name": "r²SCAN without spin–orbit coupling or phonons, as the bare bands' conductivity masses, averaged over each edge's carriers at 300 K", "program": "The DFT code and BoltzTraP2 26.3.1", "known_error": "We have no test on bands as narrow as its holes', whose masses depend strongly on the functional, and whose real carriers often hop as small polarons, while in our tests the electrons' masses of 12 semiconductors were 8% off HSE06's."}, "notes": ["A carrier's mass is the harmonic mean over directions.", "The distance to the next band is the least at one k-point, among the states within 0.1 eV of the edge.", "A density-of-states mass gives the effective density of states at 300 K, and can lie under the conductivity mass where a band isn't parabolic.", "Values are capped at 50 mₑ. A heavier mass is only rough, and the interpolation's noise can make it far too light.", "Coordinates of k are in the reciprocal axes of the conventional cell.", "The remaining notes are on the crystal's structure and ground state.", "The gap in r²SCAN is typically 20 to 30% too narrow, by our tests."], "values": {"electron_mass_mₑ": 0.65, "electron_masses_by_direction_mₑ": {"along b": 0.6, "at 5° from a": 0.61, "at 5° from the normal to the ab plane": 0.77}, "electron_density_of_states_mass_mₑ": 0.64, "effective_density_of_conduction_states_at_300_K_per_cm3": 1.3e+19, "conduction_bottom_at": "Γ", "distance_to_the_next_conduction_band_eV": 0.75, "hole_mass_mₑ": 18, "hole_masses_by_direction_mₑ": {"along b": 11, "along a": 13, "normal to the ab plane": "over 50"}, "hole_density_of_states_mass_mₑ": 13, "effective_density_of_valence_states_at_300_K_per_cm3": 1.2e+21, "valence_top_at": "near k = (0, 0.67, 0)", "distance_to_the_next_valence_band_eV": 0.22}, "structure": {"cell": {"a": 11.636, "b": 7.111, "c": 13.756, "beta": 106.98}, "sites": [["Rb", "2a", 0, 0, 0], ["Rb", "4c", 0.1795, 0.145, 0.7873], ["Rb", "4c", 0.2019, 0.3383, 0.4112], ["Li", "4c", 0.0805, 0.5249, 0.5946], ["Li", "4c", 0.2084, 0.3115, 0.046], ["Li", "4c", 0.2254, 0.6758, 0.7678], ["B", "2b", 0, 0.1488, 0.5], ["B", "4c", 0.0053, 0.8547, 0.4093], ["B", "4c", 0.0127, 0.7161, 0.7654], ["B", "4c", 0.0485, 0.4173, 0.164], ["B", "4c", 0.1457, 0.5602, 0.9257], ["B", "4c", 0.1572, 0.9091, 0.3162], ["O", "2b", 0, 0.3376, 0.5], ["O", "2b", 0, 0.7477, 0.5], ["O", "4c", 0.0462, 0.0453, 0.5892], ["O", "4c", 0.0517, 0.5333, 0.2454], ["O", "4c", 0.0629, 0.4119, 0.9144], ["O", "4c", 0.0633, 0.75, 0.6813], ["O", "4c", 0.07, 0.8637, 0.2253], ["O", "4c", 0.1181, 0.7105, 0.8587], ["O", "4c", 0.1305, 0.8771, 0.4067], ["O", "4c", 0.1408, 0.3125, 0.1587], ["O", "4c", 0.2362, 0.4805, 0.6831], ["O", "4c", 0.2504, 0.0558, 0.0012]], "relaxed_in": "r²SCAN", "starting_structure": "a measured one from the Crystallography Open Database"}, "ground_state": {"method": "r²SCAN", "program": "dft", "energy_above_hull_meV_per_atom": 2, "magnetic_order": "none"}, "notes_on_the_results": {"notes": ["Holes, whose edge lies at a point near k = (0, 0.67, 0): 11.4 mₑ along b, 13.3 along a and 1800 normal to the ab plane, with a harmonic mean of 18.3. Their density-of-states mass, with all bands and valleys, is 13.3 mₑ. At the edge's own wavevector, the next band lies 0.32 eV lower. Among the states within 0.1 eV of the edge, that vertical distance falls to about 0.22 eV."]}, "run_times": {"this_property": ["r²SCAN single point with band energies, 5 runs (44 atoms, 24 k-points): from 29 s (bands at 31 k-points) to 2.3 min (bands at 320 k-points) on 16 vCPUs (AMD EPYC), summing to 7.5 min.", "BoltzTraP2, band interpolation and Boltzmann transport (44 atoms, 7 bands, 261 irreducible k-points): 4 s on 4 vCPUs (AMD EPYC).", "Together these used 2.0 vCPU-hours."]}}